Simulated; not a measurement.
{"formula": "BeCl2", "space_group": "Ibam", "property": "relaxed structure and ground state", "method": {"name": "PBEsol", "program": "VASP 6.6.1", "in_general": "The crystal is relaxed with density functional theory in VASP, a plane-wave PAW code, using PBEsol, a GGA functional, with spin. DFT starts from a learned potential's guess (PET-MAD or PET-OMat) where that lies near the starting structure, and from the starting structure too where the guess goes far. A few collinear magnetic orders are tried wherever a moment survives, and the relaxation keeps the starting symmetry unless such an order lowers it. All this is at 0 K, for perfectly ordered crystals, without zero-point energy, spin–orbit coupling, a Hubbard U or long-range dispersion forces. VASP gives the energies, forces and stresses, and our own optimiser moves the atoms and the cell, with the stress corrected for the finite cutoff."}, "values": {"volume_Å3_per_atom": 25.9, "density_g_per_cm3": 1.71, "formation_energy_eV_per_atom": -1.475, "band_gap_eV": 6.31, "least_direct_gap_eV": 6.47, "magnetic_order": "none"}, "structure": {"cell": {"a": 5.71, "b": 10.47, "c": 5.199}, "sites": [["Be", "4a", 0, 0, 0.25], ["Cl", "8j", 0.1921, 0.1048, 0]], "relaxed_in": "PBEsol", "starting_structure": "a measured one from the Crystallography Open Database", "before_relaxation": {"space_group": "Ibam", "cell": {"a": 5.285, "b": 9.807, "c": 5.227}, "sites": [["Be", "4a", 0, 0, 0.25], ["Cl", "8j", 0.207, 0.1117, 0]]}}, "measured": ["Measured at an unlisted temperature: a = 5.285 Å, b = 9.807 Å and c = 5.227 Å (Zhurnal Neorganicheskoi Khimii 45, 1619, 2000; COD 1526848). The relaxed volume is 14.7% larger. In the measured cell, the relaxed fractional coordinates put every atom within 0.11 Å of its measured place."], "notes_on_the_results": {"notes": ["Relaxed BeCl₂: space group Ibam, 6 atoms in the primitive cell, 25.90 Å³ per atom, 1.71 g/cm³", "Neighbours: Be has 4 Cl at 2.02 Å [BeCl₄ tetrahedron, angles 100 to 114°]. Cl has 2 Be at 2.02 Å (80° apart). The shortest Be–Be distance is 2.60 Å.", "The strongest bonds, judged by their lengths, form chains, and the shortest contact between those is Cl–Cl at 4.05 Å.", "Formation energy: −1.475 eV per atom, from hcp Be (space group P6_3/mmc) and Cl₂ molecules.", "Magnetism: no moments survive from a start with parallel spins.", "Band gap (PBEsol): 6.31 eV, indirect, from a point near k = (0.53, 0, 0) to Γ. The least direct gap is 6.47 eV, at Γ. Here k is in the reciprocal axes of the conventional cell."]}, "run_times": {"this_calculation": ["VASP, PBEsol single point (6 atoms, 32 k-points, spin-polarised, light settings): 9 s on 16 vCPUs (Intel Xeon).", "The learned potential PET-OMat, finite-difference Hessian to precondition DFT's relaxation, 2 runs (6 atoms): 9 to 10 s each on 4 vCPUs (Intel Xeon).", "VASP, PBEsol relaxation, 2 runs (6 atoms): 33 s (128 k-points, 3 steps) and 36 s (32 k-points, 6 steps) on 16 vCPUs (AMD EPYC).", "VASP, PBEsol single point with band energies (6 atoms, 72 k-points, bands at 97 k-points): 45 s on 16 vCPUs (Intel Xeon).", "Together these used 34 vCPU-minutes."]}}